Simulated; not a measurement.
{"formula": "CdZnS2", "space_group": "Pmc2_1", "property": "spin–orbit splittings at the band edges", "method": {"name": "r²SCAN with spin–orbit coupling", "program": "dft", "known_error": "In our tests on 11 semiconductors with no atom heavier than tellurium, r²SCAN's split-off energies were typically 5% under the measured ones (in Carrier and Wei, arXiv:cond-mat/0403409), while its gaps are usually too narrow, and its spin splittings have had only one test against measurement (Sakano et al., arXiv:1205.3005)."}, "notes": ["The bands, and so the gap, were made self-consistent with spin–orbit coupling, with no atom moved.", "The remaining notes are on the crystal's structure and ground state.", "The gap in r²SCAN is typically 20 to 30% too narrow, by our tests."], "structure": {"cell": {"a": 3.951, "b": 6.937, "c": 6.517}, "sites": [["Cd", "2a", 0, 0.1717, 0], ["Zn", "2b", 0.5, 0.3381, 0.4962], ["S", "2a", 0, 0.1804, 0.3904], ["S", "2b", 0.5, 0.3532, 0.8548]], "relaxed_in": "r²SCAN", "starting_structure": "a calculated one from the Alexandria database"}, "values": {"r²SCAN_gap_without_the_coupling_eV": 2.01, "r²SCAN_gap_with_the_coupling_eV": 2.0, "valence_top_at": "Γ", "conduction_bottom_at": "Γ", "valence_spin_splitting_meV": 0, "valence_spin_splitting_coefficient_α_eV_Å": "under 0.05", "conduction_spin_splitting_meV": 0, "conduction_spin_splitting_coefficient_α_eV_Å": "under 0.05"}, "ground_state": {"method": "r²SCAN", "program": "dft", "energy_above_hull_meV_per_atom": 13, "magnetic_order": "none"}, "notes_on_the_results": {"notes": ["Without the coupling, the valence edge at Γ has three levels within 129 meV. With it, the second pair of levels there lies 74 meV lower than the first, and the third 142 meV lower. The closest fit to one threefold level has a split-off energy of 51 meV. That doesn't count as a value, since unrelated levels can fit an energy so far under their spread by chance.", "Without the coupling, the conduction edge isn't a threefold level that lies clear of the other bands, so it gets no split-off energy.", "Spins at the valence edge: the band's two branches lie within 1 meV of each other. Near Γ they have no splitting that is linear in k, or one with a coefficient under 0.05 eV Å.", "Spins at the conduction edge: the band's two branches lie within 1 meV of each other. Near Γ they have no splitting that is linear in k, or one with a coefficient under 0.05 eV Å."]}, "run_times": {"this_property": ["r²SCAN+SOC single point with band energies (8 atoms, 54 k-points, with a search for the band edges): 79 s on 16 vCPUs (AMD EPYC)."]}}